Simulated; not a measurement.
{"material": "Nb₃Au₂ on GaN(10-10)", "family": "contacts to nitride semiconductors", "design": {"semiconductor": "GaN", "face": "(10-10)", "contact": "Nb3Au2"}, "name": "Nb₃Au₂ on GaN(10-10)", "semiconductor": "GaN", "semiconductor_face": "(10-10)", "contact": "Nb3Au2", "contact_structure": "relaxed from COD 1510447", "contact_space_group": "I4/mmm", "spin": "none, so any magnetic order is left out", "terminating_element": null, "segregated_element": null, "method": "Periodic cells of alternating semiconductor and contact, each with two interfaces and its own orientation of the contact, which takes the strain. The learned potential PET-MAD chose each cell's endings and arrangement. Our DFT code then relaxed all but the semiconductor's middle in r²SCAN (PAW, 480 eV). A barrier joins r²SCAN's Fermi level to the bulk's HSE06 band edges through the electrostatic potential in that middle, with spin–orbit coupling in the valence edge. It and the interface energy are means of the cell's two interfaces. The interface energy is against the bulk semiconductor and the strained contact, whose strain energy is the learned potential's, at the chemical potentials given, which are in the middle of any range that is left free, and against the pure element for any added atoms. That with no reservoir has each cell at the potentials that favour it least, of those that the two crystals allow. A relaxation has settled once its forces are under 0.12 eV/Å and the next step promises under 0.03 eV, or once they are under 0.35 eV/Å and two steps have gained under 0.03 eV.", "check_against_measurements": {"summary": "This method failed its comparison with measurements on such contacts. Against published electron barriers of 13 contacts on GaN and AlN, it was 1.16 eV off (root mean square), though studies of n-type and p-type layers differ by more than that among themselves. Within one study, the difference between two contacts was 1.00 eV off, which is worse than the 0.42 eV of predicting none. AlGaN₂, BN, most compounds and interface energies are unchecked. That comparison came before the search was made to favour stoichiometric faces, and a rerun of most of its cases was still worse than predicting none. The calculated gaps of GaN and AlN are 3.15 and 5.61 eV, against a measured 3.43 (Liu et al., MRS Proceedings) and 6.02 (Physical Review B 82, 075208, 2010). So these values are this method's, and aren't known to be a real contact's.", "properties": {}}, "notes": ["with one cell, the barrier is that of the arrangement found, and another search could give a different one", "every interface is clean and at 0 K; the search lets the outer 3 to 4 Å of each crystal mix, which for a reactive metal can take up most or all of the contact, as that may be only 11 Å thick", "the search is short and can miss the lowest arrangement, and the barriers have no image lowering or band bending", "the k-mesh is shifted to leave out the zone's centre, so states at a band's very edge aren't sampled; a negative barrier means that the Fermi level lies in the band, and its size is rough", "VASP supplied the band edges' small steps from the k-mesh to the true extrema, and the spin–orbit shift", "in choosing the cells, any more or less N than a stoichiometric face has was priced at whichever end of the semiconductor's range of chemical potentials favours it least"], "electron_barrier_eV": 0.48, "hole_barrier_eV": 2.67, "hse06_band_gap_eV": 3.15, "interface_energy_J_per_m2": 1.26, "interface_energy_with_no_reservoir_J_per_m2": 1.61, "values_are": "means over the cells", "cells_without_a_result": 0, "barrier_standard_error_eV": 0.27, "barrier_standard_error_is": "from the 0.27 eV by which such a contact's cells usually scatter", "chemical_potentials_against_the_elements_eV": {"Ga": -0.65, "N": -0.65, "Nb": -0.16, "Au": -0.24}, "cells": [{"contact_face": "(001)", "contact_strains_percent": [1.8, -6.3], "area_angstrom2": 66.2, "formula": "Au12Ga56N56Nb36", "electron_barrier_eV": 0.48, "hole_barrier_eV": 2.67, "interface_energy_J_per_m2": 1.26, "k_mesh": [4, 4, 1], "largest_force_eV_per_angstrom": 0.085, "relaxation_settled": true, "thickest_mixed_layer_angstrom": 0.0, "contact_atoms": 48, "contact_atoms_over_3.6_angstrom_from_the_semiconductors": 24, "structure_from_the_learned_potential": {"lattice_angstrom": [[6.377, 0.0, 0.0], [0.0, 10.388, 0.0], [-1.588, -2.54, 32.464]], "species": ["Nb", "Nb", "Nb", "Nb", "Nb", "Nb", "Nb", "Nb", "Nb", "Nb", "Nb", "Nb", "Nb", "Nb", "Nb", "Nb", "Nb", "Nb", "N", "N", "Ga", "Ga", "Ga", "Ga", "N", "N", "Ga", "Ga", "N", "N", "N", "N", "Ga", "Ga", "N", "N", "Ga", "Ga", "Ga", "Ga", "N", "N", "Ga", "N", "Ga", "N", "Ga", "N", "Ga", "N", "Ga", "N", "Ga", "N", "Ga", "N", "Ga", "N", "Ga", "N", "Ga", "N", "Ga", "N", "Ga", "N", "Ga", "N", "Ga", "N", "Ga", "N", "Ga", "N", "Ga", "N", "Ga", "N", "Ga", "N", "Ga", "N", "Ga", "N", "Ga", "N", "Ga", "N", "Ga", "N", "Ga", "N", "Ga", "N", "Ga", "N", "Ga", "N", "Ga", "N", "Ga", "N", "Ga", "N", "Ga", "N", "N", "N", "Ga", "Ga", "Ga", "Ga", "N", "N", "Ga", "Ga", "Ga", "Ga", "N", "N", "N", "N", "N", "N", "Ga", "Ga", "Ga", "Ga", "N", "N", "Nb", "Nb", "Nb", "Nb", "Nb", "Nb", "Nb", "Nb", "Nb", "Nb", "Nb", "Nb", "Nb", "Nb", "Nb", "Nb", "Nb", "Nb", "Au", "Au", "Au", "Au", "Au", "Au", "Au", "Au", "Au", "Au", "Au", "Au"], "cartesian_positions_angstrom": [[4.78, 8.911, -13.741], [1.591, 8.911, -13.741], [4.781, 2.063, -13.713], [1.592, 2.063, -13.713], [4.779, 5.472, -13.702], [1.591, 5.472, -13.702], [-0.003, 0.294, -12.211], [3.185, 0.294, -12.211], [3.186, 7.273, -12.15], [-0.002, 7.273, -12.15], [-0.003, 3.692, -12.118], [3.185, 3.692, -12.118], [1.591, 9.165, -10.508], [4.779, 9.165, -10.508], [4.78, 5.514, -10.456], [1.592, 5.514, -10.456], [1.592, 1.744, -10.424], [4.781, 1.743, -10.424], [3.187, 0.241, -9.802], [-0.001, 0.241, -9.802], [3.19, 3.49, -9.2], [0.002, 3.49, -9.2], [-0.0, 7.494, -9.176], [3.188, 7.494, -9.176], [3.186, 5.542, -8.993], [-0.002, 5.542, -8.993], [3.188, 10.333, -7.577], [0.0, 10.333, -7.577], [6.377, 8.382, -7.395], [3.189, 8.382, -7.395], [3.188, 3.289, -7.243], [6.376, 3.289, -7.243], [3.188, 5.22, -7.1], [6.377, 5.22, -7.1], [1.594, 0.609, -6.642], [4.783, 0.609, -6.642], [1.594, 2.57, -6.458], [4.782, 2.57, -6.458], [4.783, 7.823, -6.414], [1.595, 7.823, -6.414], [4.782, 5.89, -6.312], [1.594, 5.89, -6.312], [4.783, 0.016, -4.636], [4.782, 8.46, -4.601], [4.783, 5.166, -4.523], [4.782, 3.207, -4.606], [1.594, 0.016, -4.636], [1.594, 8.46, -4.601], [1.595, 5.166, -4.523], [1.594, 3.207, -4.606], [3.188, 7.792, -3.682], [3.188, 5.836, -3.682], [3.188, 2.599, -3.682], [3.188, 0.642, -3.682], [6.377, 7.792, -3.682], [6.377, 5.836, -3.682], [6.377, 2.599, -3.682], [6.377, 0.642, -3.682], [6.377, 0.002, -1.841], [6.377, 8.433, -1.841], [6.377, 5.196, -1.841], [6.377, 3.239, -1.841], [3.188, 0.002, -1.841], [3.188, 8.433, -1.841], [3.188, 5.196, -1.841], [3.188, 3.239, -1.841], [4.783, 7.792, -0.92], [4.783, 5.836, -0.92], [4.783, 2.599, -0.92], [4.783, 0.642, -0.92], [1.594, 7.792, -0.92], [1.594, 5.836, -0.92], [1.594, 2.599, -0.92], [1.594, 0.642, -0.92], [1.594, 0.002, 0.92], [1.594, 8.433, 0.92], [1.594, 5.196, 0.92], [1.594, 3.239, 0.92], [4.783, 0.002, 0.92], [4.783, 8.433, 0.92], [4.783, 5.196, 0.92], [4.783, 3.239, 0.92], [6.377, 7.792, 1.841], [6.377, 5.836, 1.841], [6.377, 2.599, 1.841], [6.377, 0.642, 1.841], [3.188, 7.792, 1.841], [3.188, 5.836, 1.841], [3.188, 2.599, 1.841], [3.188, 0.642, 1.841], [3.188, 0.002, 3.682], [3.188, 8.433, 3.682], [3.188, 5.196, 3.682], [3.188, 3.239, 3.682], [6.377, 0.002, 3.682], [6.377, 8.433, 3.682], [6.377, 5.196, 3.682], [6.377, 3.239, 3.682], [1.594, 7.766, 4.548], [1.594, 5.804, 4.626], [1.594, 2.6, 4.568], [1.594, 0.662, 4.614], [4.783, 7.766, 4.548], [4.782, 5.804, 4.626], [4.783, 2.6, 4.568], [4.782, 0.662, 4.614], [4.783, 8.452, 6.366], [1.594, 8.452, 6.366], [1.594, 10.366, 6.423], [4.782, 10.366, 6.423], [1.595, 5.227, 6.495], [4.783, 5.227, 6.495], [4.783, 3.239, 6.551], [1.595, 3.239, 6.551], [3.189, 7.827, 7.223], [0.0, 7.827, 7.223], [0.0, 2.472, 7.254], [3.189, 2.472, 7.254], [0.0, 5.887, 7.336], [3.189, 5.887, 7.336], [-0.001, 0.58, 7.385], [3.188, 0.58, 7.385], [3.188, 8.204, 9.113], [0.0, 8.204, 9.113], [3.191, 10.21, 9.299], [0.002, 10.21, 9.299], [0.005, 6.043, 9.334], [3.193, 6.043, 9.334], [6.376, 2.906, 10.426], [3.188, 2.906, 10.426], [4.783, 8.154, 10.578], [1.594, 8.154, 10.578], [1.595, 4.376, 10.752], [4.784, 4.376, 10.752], [4.783, 1.45, 10.782], [1.595, 1.45, 10.782], [0.0, 6.36, 12.341], [3.189, 6.36, 12.341], [6.376, 9.906, 12.37], [3.187, 9.906, 12.37], [0.0, 2.942, 12.646], [3.189, 2.942, 12.646], [4.786, 8.126, 13.9], [1.597, 8.126, 13.9], [4.785, 4.746, 14.05], [1.597, 4.746, 14.05], [4.785, 1.147, 14.067], [1.596, 1.147, 14.067], [3.192, 6.468, 15.569], [3.193, 2.945, 15.588], [3.192, 9.794, 15.559], [0.004, 6.468, 15.569], [0.004, 2.944, 15.588], [0.004, 9.794, 15.559], [4.787, 4.666, 17.169], [4.786, 1.202, 17.165], [4.787, 8.144, 17.228], [1.598, 4.666, 17.169], [1.598, 1.202, 17.165], [1.598, 8.144, 17.228]]}, "structure_relaxed_in_r2scan": {"lattice_angstrom": [[6.377, 0.0, 0.0], [0.0, 10.388, 0.0], [-1.592, -2.557, 32.302]], "species": ["Nb", "Nb", "Nb", "Nb", "Nb", "Nb", "Nb", "Nb", "Nb", "Nb", "Nb", "Nb", "Nb", "Nb", "Nb", "Nb", "Nb", "Nb", "N", "N", "Ga", "Ga", "Ga", "Ga", "N", "N", "Ga", "Ga", "N", "N", "N", "N", "Ga", "Ga", "N", "N", "Ga", "Ga", "Ga", "Ga", "N", "N", "Ga", "N", "Ga", "N", "Ga", "N", "Ga", "N", "Ga", "N", "Ga", "N", "Ga", "N", "Ga", "N", "Ga", "N", "Ga", "N", "Ga", "N", "Ga", "N", "Ga", "N", "Ga", "N", "Ga", "N", "Ga", "N", "Ga", "N", "Ga", "N", "Ga", "N", "Ga", "N", "Ga", "N", "Ga", "N", "Ga", "N", "Ga", "N", "Ga", "N", "Ga", "N", "Ga", "N", "Ga", "N", "Ga", "N", "Ga", "N", "Ga", "N", "Ga", "N", "N", "N", "Ga", "Ga", "Ga", "Ga", "N", "N", "Ga", "Ga", "Ga", "Ga", "N", "N", "N", "N", "N", "N", "Ga", "Ga", "Ga", "Ga", "N", "N", "Nb", "Nb", "Nb", "Nb", "Nb", "Nb", "Nb", "Nb", "Nb", "Nb", "Nb", "Nb", "Nb", "Nb", "Nb", "Nb", "Nb", "Nb", "Au", "Au", "Au", "Au", "Au", "Au", "Au", "Au", "Au", "Au", "Au", "Au"], "cartesian_positions_angstrom": [[4.782, 8.959, -13.672], [1.594, 8.959, -13.672], [4.782, 2.042, -13.659], [1.594, 2.042, -13.659], [4.782, 5.503, -13.657], [1.594, 5.503, -13.657], [-0.0, 0.309, -12.137], [3.188, 0.309, -12.137], [3.188, 7.292, -12.083], [-0.0, 7.292, -12.083], [-0.0, 3.699, -12.063], [3.188, 3.699, -12.063], [1.594, 9.199, -10.483], [4.782, 9.199, -10.483], [4.782, 5.514, -10.481], [1.594, 5.514, -10.481], [1.594, 1.757, -10.412], [4.782, 1.757, -10.412], [3.188, 0.268, -9.721], [-0.0, 0.268, -9.721], [3.188, 3.543, -9.211], [-0.0, 3.543, -9.211], [-0.0, 7.48, -9.18], [3.188, 7.48, -9.18], [3.188, 5.558, -8.954], [-0.0, 5.558, -8.954], [3.188, 10.342, -7.598], [-0.0, 10.342, -7.598], [6.377, 8.387, -7.39], [3.188, 8.387, -7.39], [3.188, 3.291, -7.236], [6.377, 3.291, -7.236], [3.188, 5.222, -7.091], [6.377, 5.222, -7.091], [1.594, 0.602, -6.614], [4.782, 0.602, -6.614], [1.594, 2.566, -6.472], [4.782, 2.566, -6.472], [4.782, 7.829, -6.426], [1.594, 7.829, -6.426], [4.782, 5.898, -6.296], [1.594, 5.898, -6.296], [4.783, 0.016, -4.658], [4.783, 8.459, -4.59], [4.783, 5.166, -4.531], [4.783, 3.21, -4.594], [1.594, 0.016, -4.658], [1.594, 8.459, -4.59], [1.594, 5.166, -4.531], [1.594, 3.21, -4.594], [3.188, 7.792, -3.682], [3.188, 5.836, -3.682], [3.188, 2.599, -3.682], [3.188, 0.642, -3.682], [6.377, 7.792, -3.682], [6.377, 5.836, -3.682], [6.377, 2.599, -3.682], [6.377, 0.642, -3.682], [6.377, 0.002, -1.841], [6.377, 8.433, -1.841], [6.377, 5.196, -1.841], [6.377, 3.239, -1.841], [3.188, 0.002, -1.841], [3.188, 8.433, -1.841], [3.188, 5.196, -1.841], [3.188, 3.239, -1.841], [4.783, 7.792, -0.92], [4.783, 5.836, -0.92], [4.783, 2.599, -0.92], [4.783, 0.642, -0.92], [1.594, 7.792, -0.92], [1.594, 5.836, -0.92], [1.594, 2.599, -0.92], [1.594, 0.642, -0.92], [1.594, 0.002, 0.92], [1.594, 8.433, 0.92], [1.594, 5.196, 0.92], [1.594, 3.239, 0.92], [4.783, 0.002, 0.92], [4.783, 8.433, 0.92], [4.783, 5.196, 0.92], [4.783, 3.239, 0.92], [6.377, 7.792, 1.841], [6.377, 5.836, 1.841], [6.377, 2.599, 1.841], [6.377, 0.642, 1.841], [3.188, 7.792, 1.841], [3.188, 5.836, 1.841], [3.188, 2.599, 1.841], [3.188, 0.642, 1.841], [3.188, 0.002, 3.682], [3.188, 8.433, 3.682], [3.188, 5.196, 3.682], [3.188, 3.239, 3.682], [6.377, 0.002, 3.682], [6.377, 8.433, 3.682], [6.377, 5.196, 3.682], [6.377, 3.239, 3.682], [1.594, 7.765, 4.558], [1.594, 5.809, 4.612], [1.594, 2.604, 4.605], [1.594, 0.659, 4.595], [4.783, 7.765, 4.558], [4.783, 5.809, 4.612], [4.783, 2.604, 4.605], [4.783, 0.659, 4.595], [4.783, 8.463, 6.347], [1.594, 8.463, 6.347], [1.594, 10.386, 6.436], [4.783, 10.386, 6.436], [1.594, 5.205, 6.51], [4.783, 5.205, 6.51], [4.783, 3.221, 6.521], [1.594, 3.221, 6.521], [3.189, 7.826, 7.206], [0.0, 7.826, 7.206], [0.0, 2.496, 7.382], [3.189, 2.496, 7.382], [0.0, 5.892, 7.327], [3.189, 5.892, 7.327], [0.0, 0.57, 7.389], [3.189, 0.57, 7.389], [3.189, 8.197, 9.08], [0.001, 8.197, 9.08], [3.189, 10.178, 9.299], [0.001, 10.178, 9.299], [0.001, 6.108, 9.346], [3.189, 6.108, 9.346], [6.378, 2.931, 10.438], [3.189, 2.931, 10.438], [4.783, 8.165, 10.596], [1.595, 8.165, 10.596], [1.595, 4.39, 10.716], [4.784, 4.39, 10.716], [4.783, 1.473, 10.737], [1.595, 1.473, 10.737], [0.001, 6.339, 12.282], [3.189, 6.339, 12.282], [6.378, 9.942, 12.295], [3.189, 9.942, 12.295], [0.001, 2.95, 12.622], [3.19, 2.95, 12.622], [4.784, 8.142, 13.803], [1.596, 8.142, 13.803], [4.784, 4.725, 14.031], [1.596, 4.725, 14.031], [4.784, 1.165, 14.031], [1.596, 1.165, 14.031], [3.19, 6.495, 15.459], [3.19, 2.942, 15.558], [3.19, 9.788, 15.466], [0.001, 6.495, 15.459], [0.002, 2.942, 15.558], [0.001, 9.788, 15.466], [4.784, 4.704, 17.103], [4.784, 1.186, 17.116], [4.784, 8.142, 17.135], [1.596, 4.704, 17.103], [1.596, 1.186, 17.116], [1.596, 8.142, 17.135]]}}], "notes_on_the_results": {"notes": ["the search could add or remove atoms at the chemical potentials given, as if from a reservoir, and the interface energy includes what that gained; had the two crystals been their only source, with pure elements left over, the same cells would give 1.61 J/m², or less if those elements reacted in turn"]}, "run_times": ["structure search with the learned potential PET-MAD (160 atoms): 1,110 s on 16 vCPUs (AMD EPYC).", "r²SCAN relaxation in our DFT code (160 atoms): 155 s on 16 vCPUs (AMD EPYC).", "r²SCAN single point in our DFT code (160 atoms): 802 s on 16 vCPUs (AMD EPYC)."]}